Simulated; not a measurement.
{"formula": "PbNi(SeO3)2", "space_group": "Pnma", "property": "orbital make-up of the electronic states", "method": {"name": "r²SCAN+U (U = 2.4 eV on Ni), with Löwdin's projections of the states", "program": "our DFT code", "known_error": "In our tests on eleven compounds of Cr to Ni, VASP's U, which acts on other orbitals than our DFT code's, gave the d states 1 to 9 points more of the valence edge, in one made the lowest empty state another band's, and moved the d states' centre up by up to 0.4 eV and the anion's p down by up to 0.6 in the five where those were compared, while another choice of orbitals often changes a share by 10 to 60% of itself."}, "notes": ["Our DFT code projects the states on free atoms' orbitals, made orthogonal by Löwdin's method, and our own script averages over energy, so counts and shares are approximate.", "A shell's centre is the mean energy of the middle 80% of its filled states, over all its element's atoms, and its marks are the means around their 10% and 90% points. Its count includes its share of the bonds, so a formally empty shell has one too.", "What a shell has below the lowest energy that is counted, as in the 2s bands of N, O and F, is left out, so its count can be short.", "Energies are from the valence-band top, and states are counted down to −12 eV, or −17 for Pb 6s. A shell may have gaps between its marks, so its centre is a mean and needn't be a level. Weight in a distant band can pull a mark far out, and the centre too.", "The U lowers the filled states of the shell that it acts on and raises the empty ones, so these figures depend on its size.", "The shares of the highest filled and the lowest empty state are means over any states that are degenerate with them. Those within 0.3 eV can differ, since a flatter band nearby can outweigh that state.", "The rest of the states lies in shells that aren't named, such as most elements' outer s, or in no orbital, as between the atoms. Most metals' empty p shells aren't projected on, so their neighbours' counts and shares take in part of that weight.", "These states are calculated without spin–orbit coupling, which would split Pb 6p and Se 4p.", "The remaining notes are on the crystal's structure and ground state.", "In our tests on oxides of divalent Mn or Ni, the gap in r²SCAN with a U was mostly too narrow, by up to 1.8 eV.", "With spin–orbit coupling a gap in r²SCAN+U is usually too narrow, so it needn't be nearer the real one than the gap without.", "r²SCAN+U can choose the wrong magnetic order, or give one to a crystal that really has none."], "caution": "The crystal's structure or ground state is in some doubt; see the notes after the results.", "structure": {"cell": {"a": 12.779, "b": 5.463, "c": 7.89}, "sites": [["Pb", "4c", 0.1227, 0.25, -0.0026], ["Ni", "4c", 0.4028, 0.25, 0.7989], ["Se", "4c", 0.2074, 0.25, 0.5045], ["Se", "4c", 0.4294, 0.25, 0.2021], ["O", "4c", 0.3388, 0.25, 0.5552], ["O", "4c", 0.4877, 0.25, 0.0145], ["O", "8d", 0.0078, 0.5099, 0.8056], ["O", "8d", 0.2084, 0.0069, 0.3687]], "relaxed_in": "r²SCAN+U (U = 2.4 eV on Ni)", "starting_structure": "a measured one from the Crystallography Open Database"}, "values": {"filled_shells": {"Pb 6s": {"electrons_per_atom": 1.9, "centre_eV": -5.43, "lower_mark_eV": -7.3, "upper_mark_eV": -0.6}, "Pb 6p": {"electrons_per_atom": 0.9, "centre_eV": -3.22, "lower_mark_eV": -6.3, "upper_mark_eV": -1.1}, "Ni 3d": {"electrons_per_atom": 8.2, "centre_eV": -2.39, "lower_mark_eV": -4.9, "upper_mark_eV": -0.7}, "Se 4p": {"electrons_per_atom": 2.1, "centre_eV": -4.91, "lower_mark_eV": -6.7, "upper_mark_eV": -1.2}, "O 2p": {"electrons_per_atom": 4.9, "centre_eV": -2.87, "lower_mark_eV": -6.5, "upper_mark_eV": -0.5}}, "shares_within_0.3_eV_of_the_valence_band_top_percent": {"O 2p": 68, "Ni 3d": 13, "Se 4p": 6, "Pb 6s": 4, "Pb 6p": 1, "the rest": 8}, "shares_within_0.3_eV_of_the_conduction_band_bottom_percent": {"Ni 3d": 45, "Se 4p": 17, "Pb 6p": 16, "O 2p": 11, "the rest": 11}, "shares_of_the_highest_filled_state_percent": {"O 2p": 70, "Ni 3d": 9, "Se 4p": 7, "Pb 6s": 4, "the rest": 10}, "shares_of_the_lowest_empty_state_percent": {"Pb 6p": 43, "Ni 3d": 24, "Se 4p": 13, "O 2p": 6, "the rest": 15}}, "ground_state": {"method": "r²SCAN+U", "program": "our DFT code", "energy_above_hull_meV_per_atom": 0, "magnetic_order": "antiferromagnetic"}, "notes_on_the_results": {"notes": ["The remaining notes are on the crystal's structure and ground state.", "The ground state's band edges weren't searched for again with spin–orbit coupling, so its gap with that may be too wide."]}, "run_times": {"this_property": ["Our DFT code, r²SCAN+U single point with density of states (40 atoms, 60 k-points, 350-point k-mesh for the density of states, spin-polarised): 4.9 min on 16 vCPUs (AMD EPYC)."]}}